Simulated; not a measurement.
{"formula": "C13H11N3O2", "space_group": "Cc", "property": "electric field gradients and quadrupole couplings", "method": {"name": "r²SCAN+rVV10", "program": "dft", "known_error": "In our tests on 74 crystals, 83 quadrupole couplings of various elements lay typically 10% from the measured ones, and within 25% four times in five, though small ones can be far off."}, "notes": ["The gradients are for atoms at rest. Vzz is the tensor's principal value of largest size. A coupling is the size of eQVzz/h, for the isotope's tabulated quadrupole moment Q (Stone, IAEA, INDC(NDS)-0833, 2021). A site's number counts its element's sites in the structure's order.", "Our tests had no ²H, and no ¹⁴N in a molecule. Where water or a CH₃, NH₃ or NH₄ group turns, a measured coupling is an average, and can be far smaller."], "caution": "Some of these results are doubtful; see the notes after them.", "values": {"sites": {"C1": {"Vzz_1e21_V_per_m2": 3.19, "asymmetry": 0.27}, "C2": {"Vzz_1e21_V_per_m2": 3.0, "asymmetry": 0.14}, "C3": {"Vzz_1e21_V_per_m2": 2.21, "asymmetry": 0.45}, "C4": {"Vzz_1e21_V_per_m2": 2.17, "asymmetry": 0.5}, "C5": {"Vzz_1e21_V_per_m2": 2.94, "asymmetry": 0.18}, "C6": {"Vzz_1e21_V_per_m2": 2.31, "asymmetry": 0.43}, "C7": {"Vzz_1e21_V_per_m2": 2.66, "asymmetry": 0.39}, "C8": {"Vzz_1e21_V_per_m2": -3.09, "asymmetry": 0.73}, "C9": {"Vzz_1e21_V_per_m2": 3.13, "asymmetry": 0.05}, "C10": {"Vzz_1e21_V_per_m2": 2.65, "asymmetry": 0.84}, "C11": {"Vzz_1e21_V_per_m2": 2.94, "asymmetry": 0.16}, "C12": {"Vzz_1e21_V_per_m2": 3.34, "asymmetry": 0.25}, "C13": {"Vzz_1e21_V_per_m2": 3.02, "asymmetry": 0.13}, "H1": {"Vzz_1e21_V_per_m2": 2.81, "asymmetry": 0.07, "isotope": "2H", "quadrupole_coupling_size_MHz": 0.194, "highest_NQR_line_MHz": 0.149}, "H2": {"Vzz_1e21_V_per_m2": 2.92, "asymmetry": 0.05, "isotope": "2H", "quadrupole_coupling_size_MHz": 0.202, "highest_NQR_line_MHz": 0.154}, "H3": {"Vzz_1e21_V_per_m2": 2.89, "asymmetry": 0.06, "isotope": "2H", "quadrupole_coupling_size_MHz": 0.2, "highest_NQR_line_MHz": 0.153}, "H4": {"Vzz_1e21_V_per_m2": 2.68, "asymmetry": 0.1, "isotope": "2H", "quadrupole_coupling_size_MHz": 0.185, "highest_NQR_line_MHz": 0.143}, "H5": {"Vzz_1e21_V_per_m2": 2.7, "asymmetry": 0.09, "isotope": "2H", "quadrupole_coupling_size_MHz": 0.186, "highest_NQR_line_MHz": 0.144}, "H6": {"Vzz_1e21_V_per_m2": 2.91, "asymmetry": 0.03, "isotope": "2H", "quadrupole_coupling_size_MHz": 0.201, "highest_NQR_line_MHz": 0.153}, "H7": {"Vzz_1e21_V_per_m2": 2.86, "asymmetry": 0.05, "isotope": "2H", "quadrupole_coupling_size_MHz": 0.198, "highest_NQR_line_MHz": 0.151}, "H8": {"Vzz_1e21_V_per_m2": 2.86, "asymmetry": 0.04, "isotope": "2H", "quadrupole_coupling_size_MHz": 0.198, "highest_NQR_line_MHz": 0.151}, "H9": {"Vzz_1e21_V_per_m2": 2.93, "asymmetry": 0.23, "isotope": "2H", "quadrupole_coupling_size_MHz": 0.203, "highest_NQR_line_MHz": 0.163}, "H10": {"Vzz_1e21_V_per_m2": 2.82, "asymmetry": 0.07, "isotope": "2H", "quadrupole_coupling_size_MHz": 0.195, "highest_NQR_line_MHz": 0.15}, "H11": {"Vzz_1e21_V_per_m2": 2.92, "asymmetry": 0.03, "isotope": "2H", "quadrupole_coupling_size_MHz": 0.202, "highest_NQR_line_MHz": 0.153}, "O1": {"Vzz_1e21_V_per_m2": -21.2, "asymmetry": 0.83, "isotope": "17O", "quadrupole_coupling_size_MHz": 13.1, "highest_NQR_line_MHz": 3.57}, "O2": {"Vzz_1e21_V_per_m2": -20.1, "asymmetry": 0.98, "isotope": "17O", "quadrupole_coupling_size_MHz": 12.5, "highest_NQR_line_MHz": 3.31}, "N1": {"Vzz_1e21_V_per_m2": -2.22, "asymmetry": 0.78, "Vzz_axis": "at 59° to its shortest bond (to O)", "isotope": "14N", "quadrupole_coupling_size_MHz": 1.1, "highest_NQR_line_MHz": 1.04}, "N2": {"Vzz_1e21_V_per_m2": -8.37, "asymmetry": 0.58, "Vzz_axis": "at 90° to the line to its nearest atom, an H", "isotope": "14N", "quadrupole_coupling_size_MHz": 4.14, "highest_NQR_line_MHz": 3.7}, "N3": {"Vzz_1e21_V_per_m2": -11.0, "asymmetry": 0.31, "Vzz_axis": "at 44° to its shortest bond (to C)", "isotope": "14N", "quadrupole_coupling_size_MHz": 5.42, "highest_NQR_line_MHz": 4.49}}}, "structure": {"cell": {"a": 6.039, "b": 23.123, "c": 7.869, "beta": 97.03}, "sites": [["C", "4a", 0, -0.0004, 0], ["C", "4a", 0.016, 0.2136, 0.9729], ["C", "4a", 0.0653, 0.1195, 0.5469], ["C", "4a", 0.1016, 0.3106, 0.8614], ["C", "4a", 0.0775, 0.1572, 1.0136], ["C", "4a", 0.171, 0.027, 0.4307], ["C", "4a", 0.1611, 0.2506, 0.8981], ["C", "4a", 0.2079, 0.0869, 0.4549], ["C", "4a", 0.2833, 0.1361, 0.978], ["C", "4a", 0.3601, 0.4669, 0.0918], ["C", "4a", 0.3684, 0.2293, 0.8644], ["C", "4a", 0.3926, 0.4074, 0.1138], ["C", "4a", 0.4278, 0.1723, 0.9038], ["H", "4a", -0.0358, 0.1295, 0.0735], ["H", "4a", 0.0874, 0.3443, 0.3763], ["H", "4a", 0.0953, 0.1652, 0.5666], ["H", "4a", 0.2107, 0.3367, 0.7907], ["H", "4a", 0.281, 0.0024, 0.3589], ["H", "4a", 0.2819, 0.383, 0.1847], ["H", "4a", 0.3323, 0.0918, 1.0076], ["H", "4a", 0.3561, 0.2697, 0.4992], ["H", "4a", 0.4815, 0.087, 0.3196], ["H", "4a", 0.4831, 0.2576, 0.8081], ["H", "4a", 0.4698, 0.4547, 0.4828], ["O", "4a", 0.0682, 0.4648, 0.2518], ["O", "4a", 0.1707, 0.4518, 0.6604], ["N", "4a", 0.1898, 0.4946, 0.1709], ["N", "4a", 0.3834, 0.1117, 0.3892], ["N", "4a", 0.4285, 0.1678, 0.4184]], "relaxed_in": "r²SCAN+rVV10", "starting_structure": "a measured one from the Crystallography Open Database"}, "ground_state": {"method": "r²SCAN+rVV10", "program": "dft", "energy_above_hull_meV_per_atom": 339, "magnetic_order": "none"}, "notes_on_the_results": {"notes": ["By Löwdin's projections, N1's p orbital along the axis of Vzz holds 1.13 electrons, and the two across it 1.07 each on average; N2's p orbital along the axis of Vzz holds 1.56 electrons, and the two across it 1.18 each on average; N3's p orbital along the axis of Vzz holds 1.58 electrons, and the two across it 1.09 each on average. These counts move charge from anions to cations, so they compare only between sites with like neighbours, and to about 0.03 electron. In our tests such counts followed large changes of a gradient, but not always those of about 10%.", "Where the asymmetry is near 1, Vzz's sign and axis say little.", "The remaining notes are on the crystal's structure and ground state.", "The crystal's relaxation moved far from the starting structure.", "Its volume ends 9% smaller and its cell's c ends 8% shorter than in the measured structure from which it began. The calculation leaves out thermal and zero-point expansion.", "In our tests on crystals of molecules, so narrow a gap in r²SCAN+rVV10 was typically 25 to 40% narrower than HSE06's, which may itself be too narrow."]}, "run_times": {"this_property": ["r²SCAN+rVV10 single point with electric field gradients (58 atoms, 72 k-points): 35 s on 16 vCPUs (AMD EPYC).", "r²SCAN+rVV10 single point (58 atoms, 72 k-points): 77 s on 16 vCPUs (Intel Xeon).", "Together these used 30 vCPU-minutes."]}}